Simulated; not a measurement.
{"formula": "ZrFeAs", "space_group": "Pnma", "property": "orbital make-up of the electronic states", "method": {"name": "r²SCAN, with Löwdin's projections of the states", "program": "our DFT code", "known_error": "In our tests on 61 crystals, our DFT code and VASP agreed within 0.05 eV on a centre and 1 point on a share nine times in ten, but another choice of orbitals often changes a share by 10 to 60% of itself, and typically moves a centre by 0.1 eV, or by 0.3 for an early metal's d and 0.7 for a metal's p."}, "notes": ["Our DFT code projects the states on free atoms' orbitals, made orthogonal by Löwdin's method, and our own script averages over energy, so counts and shares are approximate.", "A shell's centre is the mean energy of the middle 80% of its filled states, over all its element's atoms, and its marks are the means around their 10% and 90% points. Its count includes its share of the bonds, so a formally empty shell has one too.", "Energies are from the Fermi level, and states are counted down to −12 eV, or −17 for Zr 4d, As 4s and As 4p. A shell may have gaps between its marks, so its centre is a mean and needn't be a level. Weight in a distant band can pull a mark far out, and the centre too.", "Densities of states are of both spins, and are converged to about 5%, except beside narrow peaks and in dips. Those at the Fermi level are averaged over about 0.1 eV, so beside a steep edge they take in its tail.", "The rest of the states lies in shells that aren't named, such as most elements' outer s, or in no orbital, as between the atoms. Most metals' empty p shells aren't projected on, so their neighbours' counts and shares take in part of that weight.", "The remaining notes are on the crystal's structure and ground state.", "r²SCAN puts the magnetic metals Cr, Fe and Co too low in energy beside many of their compounds, so one that has been made can seem unstable, most of all where that element is among its competing phases.", "r²SCAN can give a metal moments that are too large, or that the real one lacks, and can choose the wrong order."], "values": {"filled_shells": {"Zr 4d": {"electrons_per_atom": 3.3, "centre_eV": -2.78, "lower_mark_eV": -7.5, "upper_mark_eV": -0.5}, "Fe 3d": {"electrons_per_atom": 6.7, "centre_eV": -2.88, "lower_mark_eV": -4.9, "upper_mark_eV": -1.0}, "As 4s": {"electrons_per_atom": 1.5, "centre_eV": -12.63, "lower_mark_eV": -13.2, "upper_mark_eV": -10.4}, "As 4p": {"electrons_per_atom": 3.8, "centre_eV": -4.84, "lower_mark_eV": -6.6, "upper_mark_eV": -2.4}}, "states_at_the_fermi_level_per_eV_per_atom": 0.34, "mean_states_per_eV_per_atom_in_ranges_from_the_fermi_level": {"−1.5 to 0 eV": 0.57, "−0.3 to 0 eV": 0.44, "0 to 0.3 eV": 0.46, "0 to 1.5 eV": 0.77}, "shares_at_the_fermi_level_percent": {"Fe 3d": 47, "Zr 4d": 41, "As 4p": 5, "As 4s": 1, "the rest": 6}, "states_at_the_fermi_level_per_eV_per_atom_of_its_element": {"Zr 4d": 0.42, "Fe 3d": 0.49, "As 4s": 0.007, "As 4p": 0.05}}, "structure": {"cell": {"a": 6.601, "b": 3.711, "c": 7.845}, "sites": [["Zr", "4c", 0.0387, 0.25, 0.1695], ["Fe", "4c", 0.1278, 0.25, 0.5583], ["As", "4c", 0.2616, 0.25, 0.8681]], "relaxed_in": "r²SCAN", "starting_structure": "a calculated one from the Materials Project"}, "ground_state": {"method": "r²SCAN", "program": "our DFT code", "energy_above_hull_meV_per_atom": 117, "magnetic_order": "antiferromagnetic"}, "notes_on_the_results": {"notes": ["Within 1.5 eV of the Fermi level the density of states, per eV and atom and averaged over about 0.1 eV, is highest (1.01) at +0.95 eV. Within 1.5 eV of the Fermi level it is lowest (0.32) at −0.05 eV."]}, "run_times": {"this_property": ["Our DFT code, r²SCAN single point with density of states (12 atoms, 300 k-points, 1,620-point k-mesh for the density of states, spin-polarised): 2.0 min on 16 vCPUs (AMD EPYC)."]}}